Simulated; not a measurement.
{"formula": "NiIr5", "space_group": "Pmmn", "property": "magnetic ground state among collinear orders", "method": {"name": "r²SCAN", "program": "dft", "known_error": "On metals of V to Ni other than oxides and halides in our tests, it told rightly whether a magnet has a net moment or is an antiferromagnet in 82 of 96, made strong magnets' net moments 14% too large on average, and gave moments to 13 of 22 that have no magnetic order. Its competing phases and elements may have used one too. Put on one zero, their energies agreed within 0.13 meV per atom in nine of ten, but about one magnetic run in fifty ended in another state."}, "notes": ["The moments are spins alone, and a site's is that within a sphere whose radius is about 0.4 of its atom's shortest bond.", "A label such as Ir1 counts that element's sites, in the structure's order.", "The values with spin–orbit coupling rest on a further run, with no atom moved and the spins started along c. All the others leave it out."], "caution": "Some of these results are doubtful; see the notes after them.", "values": {"magnetic_order": "antiferromagnetic", "kind_of_order_is_decided_in_this_method": false, "net_moment_μB_per_formula_unit": 0.0, "site_moments_μB": {"Ni": [0.3, -0.3], "Ir1": [0.03, -0.03], "Ir2": [0.03, -0.03], "Ir3": [0.04, -0.04]}, "with_spin_orbit": {"sizes_of_spin_moments_μB": {"Ni": 0.28}}, "without_it_on_the_same_k_points": {"sizes_of_spin_moments_μB": {"Ni": 0.36}}, "list_of_orders": [{"order": "spins opposed in half of the Ni–Ni pairs at 4.66 Å and none at 5.38 Å", "energy_meV_per_magnetic_atom": -1.6}, {"order": "the ground state's order (spins opposed in none of the Ni–Ni pairs at 4.66 Å and all at 5.38 Å)", "energy_meV_per_magnetic_atom": -0.4}, {"order": "parallel spins", "energy_meV_per_magnetic_atom": 0}, {"order": "no moments", "energy_meV_per_magnetic_atom": 0.6}]}, "structure": {"origin_choice": 2, "cell": {"a": 3.79, "b": 8.051, "c": 5.383}, "sites": [["Ni", "2a", 0.25, 0.25, 0.1274], ["Ir", "2a", 0.25, 0.25, 0.622], ["Ir", "4e", 0.25, 0.5814, 0.6261], ["Ir", "4e", 0.25, 0.5849, 0.1213]], "relaxed_in": "r²SCAN", "starting_structure": "a calculated one from the Alexandria database"}, "ground_state": {"method": "r²SCAN", "program": "dft", "energy_above_hull_meV_per_atom": 38}, "notes_on_the_results": {"notes": ["By their coarse meshes of k-points, the list's energies can be several meV off.", "The magnetic order is undecided, since the lowest states are too close to rank with confidence. The values are for one of them. Spins are parallel out to 4.66 Å, and opposed in all of the Ni–Ni pairs at 5.38 Å and in all at 5.99 Å. The spins form (001) layers 1.4 to 4.0 Å apart, two up and two down. DFT often gives a metal weak moments that the real one lacks, so this one's may not be real.", "This is the lowest state found from nine collinear starts. The list's distances and energies, per Ni, are from rougher runs with fewer k-points, on the structure relaxed from parallel spins. With the full k-points, and relaxed only where that promised a gain, this state lies 1.2 meV per Ni below the state without moments. Relaxing this order promised next to no gain, so its structure is the one to which the parallel start relaxed. The order that is lowest in the list ends 0.6 meV per Ni above this one."]}}